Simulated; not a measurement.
{"formula": "Sr3Ni6Si2P4", "space_group": "Immm", "property": "plasma frequency and Fermi velocity", "method": {"name": "r²SCAN", "program": "The DFT code and BoltzTraP2 26.3.1", "known_error": "In our tests on 28 metals, its plasma frequencies missed the measured ones by 13% in the median and were mostly too high, most of all in the magnets Fe and FeSn, at 1.7 and 2.6 times the measured."}, "notes": ["BoltzTraP2 interpolated the bands from 980 irreducible k-points. The sums over the Fermi surface are at 300 K, without spin–orbit coupling. The plasma frequency is Drude's, unscreened. All electrons are taken to have one mean free path λ, which isn't calculated. Correlations that make electrons heavier are left out."], "values": {"plasma_frequency_eV": 3.58, "rms_fermi_velocity_1e5_m_per_s": 3.85, "resistivity_times_mean_free_path_1e-16_ohm_m2": 15.4, "lowest_plasma_frequency_eV": 2.68, "highest_plasma_frequency_eV": 4.74, "resistivity_times_mean_free_path_along_best_axis_1e-16_ohm_m2": 8.99, "resistivity_times_mean_free_path_along_worst_axis_1e-16_ohm_m2": 25.0}, "structure": {"cell": {"a": 3.928, "b": 10.706, "c": 11.844}, "sites": [["Sr", "2a", 0, 0, 0], ["Sr", "4i", 0, 0, 0.3087], ["Ni", "4h", 0, 0.2296, 0.5], ["Ni", "8l", 0, 0.2612, 0.1563], ["Si", "4g", 0, 0.3849, 0], ["P", "8l", 0, 0.3343, 0.3362]], "relaxed_in": "r²SCAN", "starting_structure": "a calculated one, made by putting other elements into a structure from the Materials Project or the Crystallography Open Database and relaxing it with the learned potential PET-OMat"}, "ground_state": {"method": "r²SCAN", "program": "dft", "energy_above_hull_meV_per_atom": 63, "magnetic_order": "none"}, "notes_on_the_results": {"notes": ["The plasma frequency is 4.74 eV along a, 2.97 along b and 2.68 along c, with a root mean square of 3.58. On their own k-mesh, these sums have 0.55 states per eV and atom at the Fermi level.", "The resistivity times λ is 8.99 × 10⁻¹⁶ Ω m² along a, 23.1 along b and 25.0 along c, with a harmonic mean of 15.4."]}, "run_times": {"this_property": ["r²SCAN single point with band energies, 7 runs (15 atoms, 192 k-points): from 12 s (bands at 60 k-points) to 41 s (bands at 980 k-points) on 16 vCPUs (AMD EPYC), summing to 3.4 min.", "BoltzTraP2, band interpolation and Boltzmann transport, 4 runs (15 atoms, 9 bands): from 3 s (60 irreducible k-points) to 6 s (980 irreducible k-points) on 4 vCPUs (Intel Xeon), summing to 15 s.", "Together these used 55 vCPU-minutes."]}}